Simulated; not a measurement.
{"formula": "BaPO3F", "space_group": "P2_1/c", "property": "spin–orbit splittings at the band edges", "method": {"name": "r²SCAN with spin–orbit coupling", "program": "dft", "known_error": "In our tests on 11 semiconductors with no atom heavier than tellurium, r²SCAN's split-off energies were typically 5% under the measured ones (in Carrier and Wei, arXiv:cond-mat/0403409), while its gaps are usually too narrow, and its spin splittings have had only one test against measurement (Sakano et al., arXiv:1205.3005)."}, "notes": ["The bands, and so the gap, were made self-consistent with spin–orbit coupling, with no atom moved.", "The crystal has an inversion, which with time reversal keeps every level twofold, so no band's spins are split.", "Coordinates of k are in the reciprocal axes of the conventional cell.", "The remaining notes are on the crystal's structure and ground state.", "The gap in r²SCAN is typically 20 to 30% too narrow, by our tests."], "values": {"r²SCAN_gap_without_the_coupling_eV": 6.24, "r²SCAN_gap_with_the_coupling_eV": 6.24, "valence_top_at": "near k = (0, 0.33, 0)", "conduction_bottom_at": "Γ", "valence_spin_splitting_meV": 0, "valence_spin_splitting_coefficient_α_eV_Å": 0, "conduction_spin_splitting_meV": 0, "conduction_spin_splitting_coefficient_α_eV_Å": 0}, "structure": {"cell": {"a": 9.307, "b": 8.716, "c": 9.178, "beta": 104.63}, "sites": [["Ba", "4e", 0.0263, 0.1768, 0.1905], ["Ba", "4e", 0.4307, 0.6778, 0.7897], ["P", "4e", 0.2221, 0.5715, 0.0321], ["P", "4e", 0.2774, 0.0578, 0.9805], ["O", "4e", 0.114, 0.0932, 0.9164], ["O", "4e", 0.1446, 0.6873, 0.1074], ["O", "4e", 0.164, 0.5666, 0.8624], ["O", "4e", 0.3237, 0.5993, 0.4424], ["O", "4e", 0.3338, 0.1023, 0.1442], ["O", "4e", 0.3895, 0.5723, 0.0853], ["F", "4e", 0.1763, 0.0934, 0.5859], ["F", "4e", 0.3582, 0.1786, 0.8933]], "relaxed_in": "r²SCAN", "starting_structure": "a calculated one from the Materials Project"}, "ground_state": {"method": "r²SCAN", "program": "dft", "energy_above_hull_meV_per_atom": 0, "magnetic_order": "none"}, "notes_on_the_results": {"notes": ["Without the coupling, neither edge is a threefold level that lies clear of the other bands, so no split-off energy is given."]}, "run_times": {"this_property": ["r²SCAN+SOC single point with band energies (48 atoms, 18 k-points, with a search for the band edges over many further k-points): 69 s on 16 vCPUs (AMD EPYC)."]}}